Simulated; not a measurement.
{"formula": "Y2Sc4S9", "space_group": "P-3c1", "property": "orbital make-up of the electronic states", "method": {"name": "r²SCAN, with Löwdin's projections of the states", "program": "our DFT code", "known_error": "In our tests on 61 crystals, our DFT code and VASP agreed within 0.05 eV on a centre and 1 point on a share nine times in ten, but another choice of orbitals often changes a share by 10 to 60% of itself, and typically moves a centre by 0.1 eV, or by 0.3 for an early metal's d and 0.7 for a metal's p."}, "notes": ["Our DFT code projects the states on free atoms' orbitals, made orthogonal by Löwdin's method, and our own script averages over energy, so counts and shares are approximate.", "A shell's centre is the mean energy of the middle 80% of its filled states, over all its element's atoms, and its marks are the means around their 10% and 90% points. Its count includes its share of the bonds, so a formally empty shell has one too.", "Energies are from the valence-band top, and states are counted down to −17 eV. A shell may have gaps between its marks, so its centre is a mean and needn't be a level. Weight in a distant band can pull a mark far out, and the centre too.", "The shares of the highest filled and the lowest empty state are means over any states that are degenerate with them. Those within 0.3 eV can differ, since a flatter band nearby can outweigh that state.", "The rest of the states lies in shells that aren't named, such as most elements' outer s, or in no orbital, as between the atoms. Most metals' empty p shells aren't projected on, so their neighbours' counts and shares take in part of that weight.", "The d shells of Y and Sc are wide enough to take in part of the neighbours' states, so their weight in the filled states can be too high.", "The remaining notes are on the crystal's structure and ground state.", "The gap in r²SCAN is typically 20 to 30% too narrow, by our tests."], "values": {"filled_shells": {"Y 4d": {"electrons_per_atom": 1.7, "centre_eV": null, "lower_mark_eV": null, "upper_mark_eV": -1.0}, "Sc 3d": {"electrons_per_atom": 1.5, "centre_eV": null, "lower_mark_eV": null, "upper_mark_eV": -0.9}, "S 3p": {"electrons_per_atom": 4.8, "centre_eV": -1.93, "lower_mark_eV": -3.4, "upper_mark_eV": -0.5}}, "shares_within_0.3_eV_of_the_valence_band_top_percent": {"S 3p": 91, "Sc 3d": 5, "Y 4d": 2, "the rest": 2}, "shares_within_0.3_eV_of_the_conduction_band_bottom_percent": {"Sc 3d": 73, "Y 4d": 17, "S 3p": 5, "the rest": 6}, "shares_of_the_highest_filled_state_percent": {"S 3p": 94, "Sc 3d": 3, "Y 4d": 1, "the rest": 2}, "shares_of_the_lowest_empty_state_percent": {"Sc 3d": 72, "Y 4d": 19, "S 3p": 3, "the rest": 6}}, "structure": {"cell": {"a": 6.603, "c": 17.906}, "sites": [["Y", "4c", 0, 0, 0.1485], ["Sc", "4d", "1/3", "2/3", 0.0118], ["Sc", "4d", "1/3", "2/3", 0.3191], ["S", "6f", 0.318, 0, 0.25], ["S", "12g", 0.0241, 0.3773, 0.9172]], "relaxed_in": "r²SCAN", "starting_structure": "a calculated one from the Alexandria database"}, "ground_state": {"method": "r²SCAN", "program": "our DFT code", "energy_above_hull_meV_per_atom": 52, "magnetic_order": "none"}, "notes_on_the_results": {"notes": ["Part of Y 4d lies far down, among the s bands, which pull its lower mark down to −11.6 eV, and can pull its centre too, which comes out at −3.39 eV, so neither is given as a value.", "Part of Sc 3d lies far down, among the s bands, which pull its lower mark down to −8.7 eV, and can pull its centre too, which comes out at −2.55 eV, so neither is given as a value."]}, "run_times": {"this_property": ["Our DFT code, r²SCAN single point with density of states (30 atoms, 75 k-points, 400-point k-mesh for the density of states): 46 s on 16 vCPUs (AMD EPYC)."]}}